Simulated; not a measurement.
{"material": "amorphous Si₉₀B₁₀ oxide", "nominal_atomic_percent": {"B": 3.39, "O": 66.1, "Si": 30.51}, "how_its_cells_were_made": "The learned potential PET-MAD-S 1.6 cooled 6 melts of about 100 atoms (starting temperature 4300 to 4500 K) at 120 K/ps, with its pressure corrected to DFT's, to 45% of their starting temperature, and then to 300 K in a few ps. VASP, in r²SCAN+rVV10 without spin, then relaxed each glass's atoms and volume at 0 K. Springs kept the hot anions from pairing. So fast a quench leaves more disorder than a real glass has, and the composition may really crystallise or unmix.", "cell": "Number 2 of 6. One cell's values scatter about the glass's.", "atoms_in_the_cell": {"B": 2, "O": 65, "Si": 31}, "structure": {"method": "A learned potential's quench, last relaxed in r²SCAN+rVV10 by our DFT code.", "cubic_cell_side_angstrom": 11.361, "positions_angstrom": {"B": [[2.08, 7.77, 5.13], [9.6, 3.09, 0.97]], "O": [[1.42, 0.31, 5.06], [6.36, 8.44, 11.35], [7.35, 6.36, 1.5], [7.5, 0.02, 8.7], [7.25, 4.4, 3.16], [3.87, 0.82, 4.23], [0.08, 0.04, 1.86], [6.76, 0.44, 6.2], [10.83, 10.18, 5.21], [1.09, 6.85, 5.33], [2.36, 8.42, 9.79], [4.96, 5.5, 3.86], [10.49, 8.92, 1.98], [6.49, 4.0, 5.55], [5.38, 8.02, 3.19], [1.92, 9.06, 5.63], [7.71, 8.78, 2.15], [1.85, 1.32, 11.09], [9.03, 10.95, 2.7], [8.35, 9.68, 6.28], [2.69, 3.63, 8.46], [1.33, 9.28, 0.64], [9.59, 2.02, 1.83], [5.49, 7.13, 5.74], [2.46, 2.71, 4.11], [3.86, 7.8, 7.71], [9.19, 8.52, 4.2], [7.77, 3.19, 10.03], [8.99, 4.28, 1.28], [10.19, 3.0, 11.11], [3.23, 5.94, 9.48], [1.3, 9.64, 3.28], [3.2, 7.41, 4.45], [6.44, 7.43, 8.17], [0.94, 1.6, 8.63], [2.97, 0.06, 9.06], [1.33, 6.98, 7.89], [5.21, 0.98, 8.3], [5.62, 10.24, 1.66], [5.16, 4.08, 9.56], [10.01, 3.7, 8.62], [7.12, 5.74, 10.04], [9.14, 9.74, 9.49], [10.7, 5.56, 6.88], [7.67, 5.18, 7.54], [7.21, 2.54, 7.57], [8.97, 7.16, 8.85], [11.15, 8.13, 10.08], [9.39, 1.21, 9.4], [3.42, 2.0, 1.73], [4.43, 1.52, 10.73], [0.52, 3.29, 6.78], [2.74, 1.87, 6.62], [5.13, 2.98, 3.46], [9.62, 11.3, 0.07], [3.04, 3.73, 11.06], [5.71, 9.49, 6.69], [10.46, 8.06, 6.63], [9.17, 3.58, 6.15], [0.68, 10.57, 9.83], [6.65, 10.07, 4.23], [7.31, 10.98, 11.13], [8.94, 7.84, 11.36], [6.38, 4.14, 0.62], [4.92, 10.37, 10.32]], "Si": [[8.6, 11.21, 10.02], [9.89, 0.45, 1.54], [7.57, 7.73, 0.76], [6.05, 10.07, 0.06], [2.58, 1.4, 5.1], [4.45, 0.38, 9.57], [9.19, 9.34, 2.82], [9.71, 9.1, 5.65], [7.63, 3.81, 6.67], [1.56, 0.54, 9.68], [5.94, 4.23, 4.06], [4.74, 7.02, 4.32], [5.35, 7.97, 7.12], [6.87, 10.24, 5.86], [6.57, 4.23, 10.36], [7.5, 4.75, 1.62], [1.72, 2.62, 7.64], [7.57, 6.38, 8.62], [6.73, 1.01, 7.73], [3.54, 4.35, 9.63], [1.03, 10.15, 4.8], [1.03, 9.09, 10.41], [0.5, 9.83, 1.9], [9.33, 2.76, 9.75], [10.45, 3.99, 7.1], [2.7, 7.27, 8.71], [3.16, 2.17, 0.16], [6.2, 9.36, 2.88], [0.22, 6.88, 6.71], [9.55, 8.26, 9.9], [3.78, 2.17, 3.27]]}}, "density": {"method": "The volume that VASP's r²SCAN+rVV10 gave after the learned potential's quench.", "known_error": "It was 4% from the measured density (root mean square) in 45 oxide glasses and dense films.", "g_per_cm3": 2.19}, "thermal_conductivity": {"method": "Calculated by the harmonic theory of Allen and Feldman, in r²SCAN+rVV10 without spin, by our plane-wave PAW DFT code. That relaxed the cell's atoms again at its volume, to 0.003 eV/Å, and found its force constants by perturbation theory, at 500 eV and Γ. They were interpolated to 4×4×4 wavevectors, with the long-ranged forces of the Born charges. A mode's diffusivity sums its couplings to the others by the heat flux, and we gave that sum's delta function a Gaussian's standard deviation of 1.6 meV, which is four spacings of the lower half of the modes. The modes have Bose–Einstein statistics, and the structure is frozen at every temperature. Anharmonicity, the long free paths of sound waves, any electrons' heat and a film's interfaces are left out.", "known_error": "It usually reads low, and it failed its check on films. For about 55 bulk oxide glasses at room temperature, it gave a median 0.8 of the measured value, and 0.65 to 1.1 for eight in ten. About a quarter of those were measured as diffusivities, which we multiplied by our own heat capacities. For 19 oxide and nitride films the median was 0.8 too, but that range was 0.5 to 1.6, and it predicted the changes between one laboratory's films no better than assuming none. In–Zn and In–Ga–Zn oxides read 0.45 to 0.75, and no oxide of Hf or Zr could be checked. Other temperatures are nearly unchecked, and the cold values can be much lower still, as Si₃N₄'s was at 100 K.", "at_300_k_w_per_m_k": 0.908, "along_x_y_and_z_at_300_k_w_per_m_k": [0.85, 0.923, 0.95], "by_temperature_w_per_m_k": {"100 K": 0.438, "150 K": 0.618, "200 K": 0.745, "250 K": 0.838, "300 K": 0.908, "400 K": 1.0, "500 K": 1.06, "600 K": 1.1}}, "dielectric_response": {"method": "Perturbation theory in r²SCAN+rVV10 by our DFT code, on a shifted 2×2×2 mesh, with the ions' part from the harmonic modes at Γ. One soft mode can dominate that part in a cell.", "known_error": "These weren't themselves checked against measurements. In 356 oxide cells both constants were a median 2% above those of a method in VASP, whose static constant erred by about 25% against measured oxides. That one was 1.6 to 1.8 times too high for five of nine films with much La or Zr, and only 0.4 to 0.6 of the four highest measured constants, those of Nb₂O₅, SrTa₂O₆, LaLuO₃ and a bismuth borate.", "electronic_dielectric_constant": 2.13, "static_dielectric_constant": 3.78, "mean_born_charges_e": {"B": 2.18, "O": -1.6, "Si": 3.21}}, "run_times": ["r²SCAN+rVV10 relaxation, perturbation theory with a field and Allen–Feldman sums in our DFT code (98 atoms): 413 s on 16 vCPUs (AMD EPYC)."]}